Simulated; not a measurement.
{"formula": "RuMo2Se4", "space_group": "P-1", "property": "elastic stiffness", "method": {"name": "r²SCAN, from the stresses under strains of about 1% with the atoms relaxed, at 0 K", "program": "dft", "known_error": "In our tests of r²SCAN on semiconductors and insulators without moments, the bulk modulus was typically 6% from the measured one (167 crystals), and the shear modulus 4%, mostly too high (57)."}, "notes": ["The constants are the independent ones, in Voigt's notation, with x along a and y in the plane of a and b.", "The first three moduli are a polycrystal's, as Hill's means of Reuss's and Voigt's bounds, and they give the sound speeds and the Debye temperature. The hydrostatic bulk modulus is a single crystal's, in the limit of zero pressure. The minimum conductivity is Cahill's estimate of what vibrations alone would carry in the same solid fully disordered, at high temperature, and isn't the crystal's.", "An elastically stable crystal can still have unstable vibrations."], "caution": "Some of these results are doubtful; see the notes after them.", "values": {"bulk_modulus_GPa": 47.6, "shear_modulus_GPa": 31.2, "young_modulus_GPa": 76.9, "poisson_ratio": 0.23, "elastically_stable": true, "elastic_constants_GPa": {"C11": 131, "C12": 9.6, "C13": 7.2, "C22": 132, "C23": 4.5, "C33": 126, "C44": 17.7, "C55": 20.2, "C66": 21.3, "C14": 1.8, "C15": 2.0, "C16": -2.0, "C24": -3.2, "C25": 2.4, "C26": -4.5, "C34": 2.6, "C35": -12.3, "C36": 1.3, "C45": 0.3, "C46": -0.5, "C56": -0.4}, "density_g_per_cm3": 6.64, "hydrostatic_bulk_modulus_GPa": 47.3, "bulk_modulus_bounds_GPa": [47.3, 47.9], "shear_modulus_bounds_GPa": [26.1, 36.3], "universal_anisotropy_index": 2.0, "bulk_over_shear_modulus": 1.53, "young_moduli_along_x_y_z_GPa": [129, 129, 117], "linear_compressibilities_along_x_y_z_per_TPa": [6.7, 6.8, 7.64], "longitudinal_sound_speed_km_per_s": 3.67, "transverse_sound_speed_km_per_s": 2.17, "mean_sound_speed_km_per_s": 2.4, "debye_temperature_K": 256, "minimum_lattice_thermal_conductivity_W_per_m_K": 0.57}, "structure": {"cell": {"a": 6.705, "b": 6.709, "c": 6.814, "alpha": 92.14, "beta": 94.38, "gamma": 94.02}, "sites": [["Ru", "2i", 0.0504, 0.4108, 0.238], ["Mo", "2i", 0.0845, 0.7625, 0.448], ["Mo", "2i", 0.2633, 0.4589, 0.5906], ["Se", "2i", 0.1222, 0.285, 0.8825], ["Se", "2i", 0.2304, 0.1311, 0.3809], ["Se", "2i", 0.2769, 0.7873, 0.7835], ["Se", "2i", 0.3705, 0.6265, 0.2716]], "relaxed_in": "r²SCAN", "starting_structure": "a calculated one from the Materials Project"}, "ground_state": {"method": "r²SCAN", "program": "dft", "energy_above_hull_meV_per_atom": 0, "magnetic_order": "none"}, "notes_on_the_results": {"notes": ["The crystal is so anisotropic that its polycrystal's shear modulus, and what follows from that, is only a rough guide.", "The remaining notes are on the crystal's structure and ground state.", "At its size, the gap in r²SCAN is typically 20 to 40% too narrow, by our tests, and can be under half the real one."]}, "run_times": {"this_property": ["r²SCAN relaxation in a fixed cell for the elastic constants, 13 runs (14 atoms, 168 k-points): from 34 s (3 steps) to 79 s (5 steps) on 16 vCPUs (AMD EPYC), summing to 14 min."]}}